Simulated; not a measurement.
{"formula": "K5AuF8", "space_group": "I-4", "property": "effective masses", "method": {"name": "r²SCAN without spin–orbit coupling or phonons, as the bare bands' conductivity masses, averaged over each edge's carriers at 300 K", "program": "The DFT code and BoltzTraP2 26.3.1"}, "notes": ["A carrier's mass is the harmonic mean over directions.", "The distance to the next band is the least at one k-point, among the states within 0.1 eV of the edge.", "A density-of-states mass gives the effective density of states at 300 K, and can lie under the conductivity mass where a band isn't parabolic.", "Spin–orbit coupling on its heavy atoms can change the masses markedly.", "Values are capped at 50 mₑ. A heavier mass is only rough, and the interpolation's noise can make it far too light.", "Coordinates of k are in the reciprocal axes of the conventional cell.", "The remaining notes are on the crystal's structure and ground state.", "In our tests on compounds of Rh, Ir, Pd, Pt or Au with oxygen or a halogen, the gap in r²SCAN was typically 30 to 50% narrower than HSE06's, which may itself be too wide."], "caution": "Some of these results are doubtful; see the notes after them.", "values": {"electron_mass_mₑ": 8.9, "electron_masses_by_direction_mₑ": {"in the ab plane": 6.2, "along c": "over 50"}, "electron_density_of_states_mass_mₑ": 7.8, "effective_density_of_conduction_states_at_300_K_per_cm3": 5.5e+20, "conduction_bottom_at": "zone-boundary point k = (0, 0, 1)", "distance_to_the_next_conduction_band_eV": 3.26, "hole_mass_mₑ": 47, "hole_masses_by_direction_mₑ": {"in the ab plane": "over 50", "along c": 38}, "hole_density_of_states_mass_mₑ": 42, "effective_density_of_valence_states_at_300_K_per_cm3": 6.9e+21, "valence_top_at": "near k = (0.61, 0.06, 0.33)", "distance_to_the_next_valence_band_eV": 0.0}, "structure": {"cell": {"a": 7.687, "c": 8.282}, "sites": [["K", "2a", 0, 0, 0], ["K", "8g", 0.1332, 0.2822, 0.6096], ["Au", "2c", 0, 0.5, 0.25], ["F", "8g", 0.0288, 0.249, 0.2611], ["F", "8g", 0.109, 0.3133, 0.9211]], "relaxed_in": "r²SCAN", "starting_structure": "a calculated one from the Alexandria database"}, "ground_state": {"method": "r²SCAN", "program": "dft", "energy_above_hull_meV_per_atom": 51, "magnetic_order": "none"}, "notes_on_the_results": {"notes": ["Electrons, whose edge lies at the zone-boundary point k = (0, 0, 1): 6.21 mₑ in the ab plane and 60 along c, with a harmonic mean of 8.85. Their density-of-states mass, with all bands and valleys, is 7.83 mₑ. At the edge's own wavevector, the next band lies 4.64 eV higher. Among the states within 0.1 eV of the edge, that vertical distance falls to about 3.26 eV.", "Holes, whose edge lies at a point near k = (0.61, 0.06, 0.33): 53 mₑ in the ab plane and 38.1 along c, with a harmonic mean of 47.0. Their density-of-states mass, with all bands and valleys, is 42.5 mₑ. At the edge's own wavevector, the next band lies 0.05 eV lower. Among the states within 0.1 eV of the edge, that vertical distance falls to zero.", "HSE06 puts the valence top near k = (0, 0, 0.4), so the holes' masses may differ from these.", "The gap of these bands, 2.19 eV, is well under HSE06's with spin–orbit coupling, 3.85, so their edges may be other states than the real ones, or have other shapes.", "A check of the slopes at some points suggests that the interpolation makes the holes about 9% too heavy."], "on_the_method": {"known_error": "We have no test on bands as narrow as its electrons' and holes', whose masses depend strongly on the functional, and whose real carriers often hop as small polarons."}}, "run_times": {"this_property": ["r²SCAN single point with band energies, 2 runs (14 atoms, 45 k-points): 12 s (bands at 1 k-point) and 17 s (bands at 36 k-points) on 4 vCPUs (Intel Xeon).", "r²SCAN single point with band energies, 3 runs (14 atoms, 45 k-points): from 19 s (bands at 159 k-points) to 42 s (bands at 320 k-points) on 16 vCPUs (Intel Xeon), summing to 99 s.", "BoltzTraP2, band interpolation and Boltzmann transport (14 atoms, 13 bands, 155 irreducible k-points): 6 s on 4 vCPUs (Intel Xeon).", "Together these used 29 vCPU-minutes."]}}